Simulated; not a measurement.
{"formula": "Sr6In2N", "space_group": "Fm-3m", "property": "orbital make-up of the electronic states", "method": {"name": "r²SCAN, with Löwdin's projections of the states", "program": "our DFT code", "known_error": "In our tests on 61 crystals, our DFT code and VASP agreed within 0.05 eV on a centre and 1 point on a share nine times in ten, but another choice of orbitals often changes a share by 10 to 60% of itself, and typically moves a centre by 0.1 eV, or by 0.3 for an early metal's d and 0.7 for a metal's p."}, "notes": ["Our DFT code projects the states on free atoms' orbitals, made orthogonal by Löwdin's method, and our own script averages over energy, so counts and shares are approximate.", "A shell's centre is the mean energy of the middle 80% of its filled states, over all its element's atoms, and its marks are the means around their 10% and 90% points. Its count includes its share of the bonds, so a formally empty shell has one too.", "What a shell has below the lowest energy that is counted, as in the 2s bands of N, O and F, is left out, so its count can be short.", "Energies are from the Fermi level, and states are counted down to −12 eV, or −17 for In 5s. A shell may have gaps between its marks, so its centre is a mean and needn't be a level. Weight in a distant band can pull a mark far out, and the centre too.", "Densities of states are of both spins, and are converged to about 5%, except beside narrow peaks and in dips. Those at the Fermi level are averaged over about 0.1 eV, so beside a steep edge they take in its tail.", "The rest of the states lies in shells that aren't named, such as most elements' outer s, or in no orbital, as between the atoms. Most metals' empty p shells aren't projected on, so their neighbours' counts and shares take in part of that weight.", "The empty d shell of Sr is projected on for the shares, and not for the counts.", "The d shell of Sr is wide enough to take in part of the neighbours' states, so its weight at the Fermi level can be too high.", "These states are calculated without spin–orbit coupling, which would split In 5p.", "The remaining notes are on the crystal's structure and ground state.", "r²SCAN can give a metal moments that are too large, or that the real one lacks, and can choose the wrong order."], "values": {"filled_shells": {"In 5s": {"electrons_per_atom": 1.7, "centre_eV": -4.86, "lower_mark_eV": -5.3, "upper_mark_eV": -3.3}, "In 5p": {"electrons_per_atom": 3.4, "centre_eV": -0.72, "lower_mark_eV": -1.7, "upper_mark_eV": -0.1}, "N 2p": {"electrons_per_atom": 4.9, "centre_eV": -2.36, "lower_mark_eV": -2.7, "upper_mark_eV": -1.4}}, "states_at_the_fermi_level_per_eV_per_atom": 0.56, "mean_states_per_eV_per_atom_in_ranges_from_the_fermi_level": {"−1.5 to 0 eV": 0.72, "−0.3 to 0 eV": 0.78, "0 to 0.3 eV": 0.49, "0 to 1.5 eV": 0.41}, "shares_at_the_fermi_level_percent": {"In 5p": 49, "Sr 4d": 43, "In 5s": 1, "the rest": 6}, "states_at_the_fermi_level_per_eV_per_atom_of_its_element": {"Sr 4d": 0.36, "In 5s": 0.017, "In 5p": 1.23, "N 2p": 0.021}}, "structure": {"cell": {"a": 10.749}, "sites": [["Sr", "24e", 0.2374, 0, 0], ["In", "8c", 0.25, 0.25, 0.25], ["N", "4a", 0, 0, 0]], "relaxed_in": "r²SCAN", "starting_structure": "a calculated one from the Alexandria database"}, "ground_state": {"method": "r²SCAN", "program": "our DFT code", "energy_above_hull_meV_per_atom": 0, "magnetic_order": "ferromagnetic"}, "notes_on_the_results": {"notes": ["Within 1.5 eV of the Fermi level the density of states, per eV and atom and averaged over about 0.1 eV, is highest (1.00) at −0.40 eV. It stays above half of that from −1.33 to +0.18 eV. Within 1.5 eV of the Fermi level it is lowest (0.097) at +0.60 eV."]}, "run_times": {"this_property": ["Our DFT code, r²SCAN single point with density of states, 4 runs (9 atoms, 11×11×11 k-mesh for the density of states, spin-polarised): from 27 s (6×6×6 k-mesh) to 45 s (9×9×9 k-mesh) on 16 vCPUs (AMD EPYC), summing to 2.4 min.", "Of these, the runs added for the analysis of the shells (methods run: r²SCAN) used 19 vCPU-minutes.", "Of these, the runs added for the analysis of the Fermi level (methods run: r²SCAN) used 18 vCPU-minutes.", "A calculation may also rest on runs that weren't added for it."]}}